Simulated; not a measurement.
{"formula": "BaSrEuBiO6", "space_group": "P-1", "property": "Bader charges", "method": {"name": "r²SCAN, with Bader's analysis of the density", "program": "our DFT code", "known_error": "In our tests on over 100 crystals, our DFT code's and VASP's mean charges of an element differed by 0.01 e in the median, and by about 0.3 e at most, in perchlorates, where our DFT code's match a calculation with all the electrons."}, "notes": ["A Bader charge is not an oxidation state: in a salt it's usually smaller, and in an alloy it also counts how the atoms share the space.", "Our own script averages the atoms' charges, and gives any maximum of the density on a bond between two like atoms of a non-metal or metalloid to those atoms.", "The values leave out spin–orbit coupling.", "The remaining notes are on the crystal's structure and ground state.", "r²SCAN puts Eu's filled 4f levels too high, which narrows the gap of a compound of divalent Eu or closes it, and its volume can be 5% too small. It also binds trivalent Eu too weakly, by about 0.6 eV for each Eu atom beyond its usual error, in our test against measurement.", "Beside the open 4f shell of trivalent Ce, Eu or Yb, the gap in r²SCAN usually opens at the 4f levels, and was 4 to 8 times too narrow in our tests on five oxides.", "r²SCAN can choose the wrong magnetic order, or give one to a crystal that really has none."], "caution": "The crystal's structure or ground state is in some doubt; see the notes after the results.", "values": {"mean_charges_e": {"Ba": 1.57, "Sr": 1.64, "Eu": 2.06, "Bi": 2.57, "O": -1.31}, "mean_basin_volumes_Å3": {"Ba": 23.1, "Sr": 17.7, "Eu": 14.7, "Bi": 12.4, "O": 15.0}}, "structure": {"cell": {"a": 6.065, "b": 6.079, "c": 8.562, "alpha": 90.18, "beta": 90.37, "gamma": 89.91}, "sites": [["Ba", "2i", 0.0058, 0.5247, 0.7495], ["Sr", "2i", 0.4912, 0.0334, 0.7514], ["Eu", "1a", 0, 0, 0], ["Eu", "1h", 0.5, 0.5, 0.5], ["Bi", "1b", 0, 0, 0.5], ["Bi", "1e", 0.5, 0.5, 0], ["O", "2i", 0.0882, 0.0047, 0.2611], ["O", "2i", 0.2106, 0.2695, 0.5393], ["O", "2i", 0.2274, 0.2911, 0.9686], ["O", "2i", 0.272, 0.7931, 0.5481], ["O", "2i", 0.302, 0.7795, 0.9508], ["O", "2i", 0.4323, 0.5417, 0.2394]], "relaxed_in": "r²SCAN", "starting_structure": "a calculated one from the Materials Project"}, "ground_state": {"method": "r²SCAN", "program": "our DFT code", "energy_above_hull_meV_per_atom": 12, "magnetic_order": "ferromagnetic"}, "notes_on_the_results": {"notes": ["The remaining notes are on the crystal's structure and ground state.", "Its Eu has a moment of about 6 μB, which marks it as trivalent, or nearly so. The real trivalent ion has no moment in its ground state, since its orbital moment, which is left out here, cancels its spin. r²SCAN also puts its one empty majority-spin 4f level at or just above the Fermi level, which closes any real gap or makes it far too narrow."]}, "run_times": {"this_property": ["Our DFT code, r²SCAN single point with Bader charges (20 atoms, 120 k-points, spin-polarised): 12 min on 16 vCPUs (Intel Xeon)."]}}